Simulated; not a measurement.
{"formula": "BaPd3Ag9", "space_group": "C2/m", "property": "plasma frequency and Fermi velocity", "method": {"name": "r²SCAN", "program": "The DFT code and BoltzTraP2 26.3.1", "known_error": "In our tests on 28 metals, its plasma frequencies missed the measured ones by 13% in the median and were mostly too high, most of all in the magnets Fe and FeSn, at 1.7 and 2.6 times the measured."}, "notes": ["BoltzTraP2 interpolated the bands from 1845 irreducible k-points. The sums over the Fermi surface are at 300 K, without spin–orbit coupling. The plasma frequency is Drude's, unscreened. All electrons are taken to have one mean free path λ, which isn't calculated. Correlations that make electrons heavier are left out."], "values": {"plasma_frequency_eV": 4.6, "rms_fermi_velocity_1e5_m_per_s": 7.14, "resistivity_times_mean_free_path_1e-16_ohm_m2": 17.6, "lowest_plasma_frequency_eV": 4.47, "highest_plasma_frequency_eV": 4.84, "resistivity_times_mean_free_path_along_best_axis_1e-16_ohm_m2": 15.7, "resistivity_times_mean_free_path_along_worst_axis_1e-16_ohm_m2": 18.7}, "structure": {"cell": {"a": 5.509, "b": 13.381, "c": 7.17, "beta": 110.89}, "sites": [["Ba", "2a", 0, 0, 0], ["Pd", "2c", 0, 0, 0.5], ["Pd", "4e", 0.25, 0.25, 0], ["Ag", "2d", 0, 0.5, 0.5], ["Ag", "8j", 0.1112, 0.3855, 0.2271], ["Ag", "8j", 0.1558, 0.1782, 0.3502]], "relaxed_in": "r²SCAN", "starting_structure": "a calculated one from the Alexandria database"}, "ground_state": {"method": "r²SCAN", "program": "dft", "energy_above_hull_meV_per_atom": 29, "magnetic_order": "none"}, "notes_on_the_results": {"notes": ["The plasma frequency is 4.84 eV at 6° from the normal to the bc plane, 4.48 along b and 4.47 at 6° from c, with a root mean square of 4.60. On their own k-mesh, these sums have 0.30 states per eV and atom at the Fermi level.", "The resistivity times λ is 15.7 × 10⁻¹⁶ Ω m² normal to the bc plane, 18.6 along c and 18.7 along b, with a harmonic mean of 17.6."]}, "run_times": {"this_property": ["r²SCAN single point with band energies, 9 runs (13 atoms, 240 k-points): from 21 s (bands at 114 k-points) to 36 s (bands at 320 k-points) on 16 vCPUs (AMD EPYC), summing to 4.7 min.", "BoltzTraP2, band interpolation and Boltzmann transport, 4 runs (13 atoms, 4 bands): from 6 s (114 irreducible k-points) to 16 s (1,845 irreducible k-points) on 4 vCPUs (AMD EPYC), summing to 38 s.", "Together these used 78 vCPU-minutes."]}}